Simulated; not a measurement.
{"formula": "Ca3Au2Si4", "space_group": "C2/m", "property": "orbital make-up of the electronic states", "method": {"name": "r²SCAN, with Löwdin's projections of the states", "program": "our DFT code", "known_error": "In our tests on 61 crystals, our DFT code and VASP agreed within 0.05 eV on a centre and 1 point on a share nine times in ten, but another choice of orbitals often changes a share by 10 to 60% of itself, and typically moves a centre by 0.1 eV, or by 0.3 for an early metal's d and 0.7 for a metal's p."}, "notes": ["Our DFT code projects the states on free atoms' orbitals, made orthogonal by Löwdin's method, and our own script averages over energy, so counts and shares are approximate.", "A shell's centre is the mean energy of the middle 80% of its filled states, over all its element's atoms, and its marks are the means around their 10% and 90% points. Its count includes its share of the bonds, so a formally empty shell has one too.", "Energies are from the Fermi level, and states are counted down to −12 eV, or −17 for Si 3p. A shell may have gaps between its marks, so its centre is a mean and needn't be a level. Weight in a distant band can pull a mark far out, and the centre too.", "Densities of states are of both spins, and are converged to about 5%, except beside narrow peaks and in dips. Those at the Fermi level are averaged over about 0.1 eV, so beside a steep edge they take in its tail.", "The rest of the states lies in shells that aren't named, such as most elements' outer s, or in no orbital, as between the atoms. Most metals' empty p shells aren't projected on, so their neighbours' counts and shares take in part of that weight.", "The empty d shell of Ca is projected on for the shares, and not for the counts.", "The d shell of Ca is wide enough to take in part of the neighbours' states, so its weight at the Fermi level can be too high.", "These states are calculated without spin–orbit coupling, which would split Au 5d."], "structure": {"cell": {"a": 11.34, "b": 4.095, "c": 8.478, "beta": 99.34}, "sites": [["Ca", "2a", 0, 0, 0], ["Ca", "4i", 0.3341, 0, 0.3334], ["Au", "4i", 0.3895, 0, 0.7227], ["Si", "4i", 0.0515, 0, 0.3939], ["Si", "4i", 0.2778, 0, 0.9421]], "relaxed_in": "r²SCAN", "starting_structure": "a calculated one from the Alexandria database"}, "values": {"filled_shells": {"Au 5d": {"electrons_per_atom": 9.6, "centre_eV": -5.55, "lower_mark_eV": -6.8, "upper_mark_eV": -4.2}, "Si 3p": {"electrons_per_atom": 3.5, "centre_eV": -3.1, "lower_mark_eV": -7.0, "upper_mark_eV": -0.7}}, "states_at_the_fermi_level_per_eV_per_atom": 0.36, "mean_states_per_eV_per_atom_in_ranges_from_the_fermi_level": {"−1.5 to 0 eV": 0.39, "−0.3 to 0 eV": 0.36, "0 to 0.3 eV": 0.37, "0 to 1.5 eV": 0.33}, "shares_at_the_fermi_level_percent": {"Si 3p": 43, "Ca 3d": 33, "Au 5d": 6, "the rest": 18}, "states_at_the_fermi_level_per_eV_per_atom_of_its_element": {"Ca 3d": 0.36, "Au 5d": 0.088, "Si 3p": 0.35}}, "ground_state": {"method": "r²SCAN", "program": "our DFT code", "energy_above_hull_meV_per_atom": 33, "magnetic_order": "none"}, "notes_on_the_results": {"notes": ["Within 1.5 eV of the Fermi level the density of states, per eV and atom and averaged over about 0.1 eV, is highest (0.47) at the lower end of that range. Within 1.5 eV of the Fermi level it is lowest (0.23) at +0.50 eV."]}, "run_times": {"this_property": ["Our DFT code, r²SCAN single point with density of states, 2 runs (9 atoms, 405 k-points, 2,312-point k-mesh for the density of states): 34 to 37 s each on 16 vCPUs (AMD EPYC).", "Of these, the runs added for the analysis of the shells (methods run: r²SCAN) used 9.1 vCPU-minutes.", "Of these, the runs added for the analysis of the Fermi level (methods run: r²SCAN) used 9.9 vCPU-minutes.", "A calculation may also rest on runs that weren't added for it."]}}